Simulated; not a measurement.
{"formula": "La2N2Se", "space_group": "C2/c", "property": "orbital make-up of the electronic states", "method": {"name": "r²SCAN, with Löwdin's projections of the states", "program": "our DFT code", "known_error": "In our tests on 61 crystals, our DFT code and VASP agreed within 0.05 eV on a centre and 1 point on a share nine times in ten, but another choice of orbitals often changes a share by 10 to 60% of itself, and typically moves a centre by 0.1 eV, or by 0.3 for an early metal's d and 0.7 for a metal's p."}, "notes": ["Our DFT code projects the states on free atoms' orbitals, made orthogonal by Löwdin's method, and our own script averages over energy, so counts and shares are approximate.", "A shell's centre is the mean energy of the middle 80% of its filled states, over all its element's atoms, and its marks are the means around their 10% and 90% points. Its count includes its share of the bonds, so a formally empty shell has one too.", "What a shell has below the lowest energy that is counted, as in the 2s bands of N, O and F, is left out, so its count can be short.", "Energies are from the valence-band top, and states are counted down to −12 eV. A shell may have gaps between its marks, so its centre is a mean and needn't be a level. Weight in a distant band can pull a mark far out, and the centre too.", "The shares of the highest filled and the lowest empty state are means over any states that are degenerate with them. Those within 0.3 eV can differ, since a flatter band nearby can outweigh that state.", "The rest of the states lies in shells that aren't named, such as most elements' outer s, or in no orbital, as between the atoms. Most metals' empty p shells aren't projected on, so their neighbours' counts and shares take in part of that weight.", "The d shell of La is wide enough to take in part of the neighbours' states, so its weight in the filled states can be too high.", "The f shell of La is empty in the free atom, so its count is mixed in from other states, and its weight in the filled states depends much on the projection.", "r²SCAN puts the empty f levels of La too low, so their share of the lowest empty states can be too high.", "These states are calculated without spin–orbit coupling, which would split Se 4p."], "structure": {"cell": {"a": 14.236, "b": 4.257, "c": 6.76, "beta": 100.94}, "sites": [["La", "8f", 0.1474, 0.2162, 0.148], ["N", "8f", 0.2226, 0.3677, 0.5305], ["Se", "4e", 0, 0.7237, 0.25]], "relaxed_in": "r²SCAN", "starting_structure": "a calculated one from the Alexandria database"}, "values": {"filled_shells": {"La 5d": {"electrons_per_atom": 1.6, "centre_eV": -3.44, "lower_mark_eV": -7.1, "upper_mark_eV": -1.3}, "La 4f": {"electrons_per_atom": 0.3, "centre_eV": -2.16, "lower_mark_eV": -6.3, "upper_mark_eV": -0.3}, "N 2p": {"electrons_per_atom": 3.5, "centre_eV": -4.48, "lower_mark_eV": -6.4, "upper_mark_eV": -1.0}, "Se 4p": {"electrons_per_atom": 4.6, "centre_eV": -3.16, "lower_mark_eV": -3.9, "upper_mark_eV": -2.2}}, "shares_within_0.3_eV_of_the_valence_band_top_percent": {"N 2p": 73, "La 4f": 17, "La 5d": 5, "Se 4p": 2, "the rest": 4}, "shares_within_0.3_eV_of_the_conduction_band_bottom_percent": {"La 5d": 68, "La 4f": 20, "N 2p": 4, "Se 4p": 3, "the rest": 5}, "shares_of_the_highest_filled_state_percent": {"N 2p": 76, "La 4f": 18, "Se 4p": 2, "La 5d": 1, "the rest": 3}, "shares_of_the_lowest_empty_state_percent": {"La 5d": 63, "La 4f": 25, "N 2p": 4, "the rest": 8}}, "ground_state": {"method": "r²SCAN", "program": "our DFT code", "energy_above_hull_meV_per_atom": 0, "magnetic_order": "none"}, "notes_on_the_results": {"notes": ["The remaining notes are on the crystal's structure and ground state.", "At its size, the gap in r²SCAN is typically 20 to 40% too narrow, by our tests, and can be under half the real one."]}, "run_times": {"this_property": ["Our DFT code, r²SCAN single point with density of states (10 atoms, 245 k-points, 1,764-point k-mesh for the density of states): 38 s on 16 vCPUs (AMD EPYC)."]}}